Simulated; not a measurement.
{"formula": "SrAlON", "space_group": "Pca2_1", "property": "dielectric response", "method": {"name": "r²SCAN perturbation theory, at 0 K", "program": "dft", "known_error": "In our tests against measurements, in r²SCAN, electronic permittivities of main-group and closed-shell compounds were typically 4% too high (65 crystals), and static ones under 20 were 4% off (85, mostly measured at room temperature)."}, "notes": ["The indices and the reflectance, at normal incidence, hold well below the gap and above the vibrations, and the polarisability is by Clausius and Mossotti's relation. A single permittivity is a mean over directions, and the single index and the reflectance follow from the mean electronic permittivity. The principal indices are listed lowest first, and the birefringence is their spread.", "Tensors have x along a and y in the plane of a and b, and a Born tensor is that of the atom at its site's listed position, with a row for each direction of the field.", "The listed frequencies are harmonic, at Γ and transverse, with each degenerate set given once. Stability away from Γ wasn't calculated.", "The static permittivity is for a cell that keeps its shape, so it leaves out any part from a piezoelectric strain.", "The remaining notes are on the crystal's structure and ground state.", "The gap in r²SCAN is typically 20 to 30% too narrow, by our tests."], "values": {"static_permittivity": 12.8, "electronic_permittivity": 3.86, "ionic_permittivity": 8.93, "refractive_index": 1.96, "principal_refractive_indices": [1.947, 1.95, 1.995], "birefringence": 0.048, "reflectance_below_the_gap": 0.106, "electronic_polarisability_Å3_per_formula_unit": 6.63, "static_permittivity_tensor": [[13.3, 0, 0], [0, 11.2, 0], [0, 0, 13.9]], "electronic_permittivity_tensor": [[3.79, 0, 0], [0, 3.98, 0], [0, 0, 3.8]], "born_charges_e": [{"site": "Sr", "mean": 2.48, "tensor": [[2.23, -0.12, -0.01], [-0.04, 2.87, -0.08], [0.01, -0.03, 2.34]]}, {"site": "Al", "mean": 2.37, "tensor": [[2.54, -0.01, 0.03], [-0.02, 2.01, 0.11], [-0.02, 0.04, 2.57]]}, {"site": "O", "mean": -2.31, "tensor": [[-1.99, 0.24, -0.03], [-0.04, -2.83, 0.06], [0.04, -0.12, -2.1]]}, {"site": "N", "mean": -2.54, "tensor": [[-2.78, -0.11, -0.04], [-0.12, -2.05, 0.05], [-0.06, 0, -2.8]]}], "infrared_active_frequencies_cm-1": [65, 103, 110, 130, 138, 148, 152, 155, 193, 237, 240, 248, 261, 290, 300, 329, 331, 376, 383, 438, 439, 506, 526, 542, 555, 579, 623, 715, 717, 733, 734, 789, 813], "permittivity_that_each_adds": [0.48, 0.12, 0.11, 0.19, 1.31, 0.01, 0.91, 1.7, 0.01, 0.33, 1.04, 0.05, 0.2, 0.03, 0.0, 0.36, 0.26, 0.07, 0.0, 0.13, 0.1, 0.3, 0.02, 0.01, 0.34, 0.01, 0.0, 0.38, 0.18, 0.03, 0.22, 0.01, 0.02], "other_optical_frequencies_cm-1": [79, 109, 142, 204, 234, 341, 404, 409, 501, 555, 769, 790], "highest_polar_longitudinal_frequency_cm-1": 851}, "structure": {"cell": {"a": 5.831, "b": 7.338, "c": 5.32}, "sites": [["Sr", "4a", 0.0543, 0.1718, 0], ["Al", "4a", 0.086, 0.593, 0.0047], ["O", "4a", 0.0012, 0.1638, 0.4882], ["N", "4a", 0.1367, 0.5443, 0.3428]], "relaxed_in": "r²SCAN", "starting_structure": "a calculated one from the Open Quantum Materials Database"}, "ground_state": {"method": "r²SCAN", "program": "dft", "energy_above_hull_meV_per_atom": 89, "magnetic_order": "none"}, "notes_on_the_results": {"notes": ["Of the 8.93 that the ions add to the mean permittivity, 1.70 comes from the vibration at 155 cm⁻¹ (kinetic energy 38% Sr, 28% O, 22% Al and 11% N), 1.31 from that at 138 cm⁻¹ (55% Sr, 20% Al and 17% N) and 1.04 from that at 240 cm⁻¹ (37% O, 29% Sr, 17% Al and 16% N). The lowest vibration that adds 0.1 or more is at 65 cm⁻¹ (69% Sr, 14% N and 11% Al), and adds 0.48. The polar vibrations' mean frequency, weighted by what each adds and taken over inverse squares, is 157 cm⁻¹.", "The lowest optical vibration's kinetic energy is 69% Sr, 14% N and 11% Al, and the highest one's 83% N and 16% Al."]}, "run_times": {"this_property": ["r²SCAN DFPT Γ-point phonons, permittivity and Born charges with their ground state (16 atoms, 72 k-points, further k-points of its own for the field's response): 52 s on 16 vCPUs (Intel Xeon)."]}}